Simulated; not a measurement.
{"formula": "TaVO4", "space_group": "P2_1/c", "property": "surface energy and band edges", "of": {"face": "(1 0 -1)", "termination": "2 O, with TaV at 0.92 Å beneath it as cut"}, "method": {"name": "r²SCAN+U (U = 1 eV on V) on a slab, with HSE06 for the band edges that are marked so", "program": "dft", "known_error": "Magnets with a gap are untested, and on ten faces of other crystals ionisation energies were on average 0.8 eV too low in r²SCAN and 0.4 eV off in HSE06, and up to 1.7 and 1.1 too low. No slab in those tests had a U."}, "notes": ["The slab was started in the crystal's magnetic order, and no other was tried at the face.", "The band edges are the crystal's own, and leave out the face's states in the gap.", "The moments are sizes, for each element's outermost atoms, however deep those lie. Each is within a sphere whose radius is about 0.4 of its atom's shortest bond, so a change in that bond at the face changes the value by that alone.", "The cut breaks 7.0 Ta–O (1.99 Å) and 7.0 V–O (2.01 Å) bonds per nm², for the two new faces together.", "The slab is bare and stoichiometric. A learned potential (PET-OMat) chose its cut and starting positions, from which r²SCAN+U relaxed it, with its middle held. A reconstruction may have been missed.", "The values leave out spin–orbit coupling.", "The remaining notes are on the crystal's structure and ground state.", "In our tests on oxides, the gap in r²SCAN with a U missed measured ones by 0.5 eV on average, and was about as often too wide as too narrow.", "r²SCAN+U can choose the wrong magnetic order, or give one to a crystal that really has none."], "caution": "Some of these results are doubtful; see the notes after them.", "values": {"surface_energy_J_per_m2": 1.33, "ionisation_energy_eV": 6.46, "electron_affinity_eV": 5.36, "ionisation_energy_hse06_eV": 7.41, "electron_affinity_hse06_eV": 4.86, "gap_at_face_eV": 0.95, "filled_surface_states_above_valence_top_eV": 0.15, "tensile_surface_stress_averaged_over_directions_N_per_m": 0.5, "outer_atoms_move_out_from_slab_middle_A": {"O": 0.07}, "moment_within_spheres_of_topmost_atoms_μB": {"V": 1.5}, "their_moment_within_spheres_in_the_crystal_μB": {"V": 1.56}}, "structure": {"cell": {"a": 5.603, "b": 4.686, "c": 5.577, "beta": 114.13}, "sites": [["Ta", "2a", 0, 0, 0], ["V", "2d", 0.5, 0, 0.5], ["O", "4e", 0.144, 0.204, 0.3399], ["O", "4e", 0.3417, 0.6963, 0.6444]], "relaxed_in": "r²SCAN+U (U = 1 eV on V)", "starting_structure": "a calculated one from the Alexandria database", "slab": {"atoms": 120, "thickness_A": 23.5, "surface_cell": {"a": 4.69, "b": 12.16, "gamma": 90.0}}}, "ground_state": {"method": "r²SCAN+U", "program": "dft", "energy_above_hull_meV_per_atom": 8, "magnetic_order": "antiferromagnetic"}, "notes_on_the_results": {"notes": ["In HSE06 the crystal and the slab may have their open shells in different states, so its band edges are less sure.", "In the slab's middle, the orbitals that have a U started from the crystal's own filling. Near its faces they went on from a thinner slab's, which had started from that too. The free atoms were slightly shaken. Some or all of the outer V ions ended in another filling than the crystal's. The outer ions' other fillings weren't searched, and one may lie lower.", "The remaining notes are on the crystal's structure and ground state.", "The crystal lies 8 meV per atom above another structure of this formula, one from the Materials Project in space group I4_1md."]}, "run_times": {"this_property": ["The learned potential PET-OMat, first guess at the structure, which DFT may not use (24 atoms): 8 s on 4 vCPUs (Intel Xeon).", "The learned potential PET-OMat, screening and relaxations of candidate slabs, 4 runs: from 90 s (at most 96 atoms, 1 face) to 6.5 min (at most 96 atoms, 11 faces) on 16 vCPUs (AMD EPYC), summing to 15 min.", "r²SCAN+U relaxation in a fixed cell, 10 runs (spin-polarised): from 36 s (24 atoms, 50 k-points, 6 steps) to 11 min (144 atoms, 8 k-points, cell with vacuum, 7 steps) on 16 vCPUs (AMD EPYC), summing to 34 min.", "r²SCAN+U single point, 13 runs (spin-polarised): from 11 s (24 atoms, 50 k-points) to 7.8 min (144 atoms, 12 k-points, cell with vacuum) on 16 vCPUs, summing to 21 min.", "r²SCAN+U single point with band energies, 3 runs (spin-polarised, cell with vacuum): from 2.4 min (72 atoms, 10 k-points, bands at 22 k-points) to 10 min (144 atoms, 12 k-points, bands at 17 k-points) on 16 vCPUs (AMD EPYC), summing to 20 min.", "r²SCAN+U single point with band energies (24 atoms, 24 k-points, bands at 1 k-point, spin-polarised): 21 s on 4 vCPUs (AMD EPYC).", "HSE06 single point with band energies (24 atoms, 24 k-points, bands at 3 k-points, spin-polarised): 58 s on 16 vCPUs (AMD EPYC).", "HSE06 single point, unfinished (96 atoms, 6 k-points, spin-polarised, cell with vacuum): 13 h on 32 vCPUs (AMD EPYC).", "HSE06 single point, with its SCF unconverged (72 atoms, 3 k-points, spin-polarised, cell with vacuum): 7.9 min on 16 vCPUs (AMD EPYC).", "HSE06 single point, 2 runs (spin-polarised, cell with vacuum): 62 min (48 atoms, 6 k-points) and 78 min (72 atoms, 3 k-points) on 16 vCPUs.", "Together these used 464 vCPU-hours.", "These runs were for 3 cuts of its faces together."]}}